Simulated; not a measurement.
{"material": "amorphous SiO₂/largely crystalline HfO₂ with an oxide layer of 75% Be and 25% Ge", "family": "dipole layers between amorphous silica and largely crystalline hafnia", "design": {"dopant": "Be", "codopant": "Ge", "share": 25}, "added_cations_1e14_per_cm2": {"Be": 5.44, "Ge": 1.81}, "method": "Learned potentials made this structure. NEP89 quenched the two films, and PET-MAD relaxed them, and then, with every mass set to 25 u, melted the middle of the stack at 5000 K, held it at 3200 K for 4.5 ps, cooled it to 1400 K in 9 ps and then to 100 K, and relaxed it. r²SCAN at 500 eV (PAW, Γ point, dipole correction) then relaxed it for up to 12 steps, towards 0.12 eV/Å. Atoms tagged 0 stayed where the potentials put them, and those tagged 2 moved as one body. The undoped stacks' and crystalline oxides' values were calculated beforehand in the DFT code, with the same PAW files. A threshold shift is the vacuum step of a blank, which is the same stack with a layer of HfO₂, less this stack's.", "check_against_measurements": "This method missed its check: for six elements, differences between mean shifts were 0.32 V off, where 0.25 was allowed and predicting no change gives 0.44. That supports a large change's direction, and not its size. The other quantities are unchecked. No measured shift was compared for Be. No measured shift was compared for Ge.", "limits": "There is no silicon channel, gate metal or fixed charge, and the layer was put at the interface by hand. The potentials have no explicit long-range electrostatics. PET-MAD's energies favour large dipoles more than r²SCAN's do, so it probably exaggerates differences between layers. The slab's free faces can set its gap. The melt's height is fixed by an assumed volume for each oxide, which the added thickness mostly repeats.", "note": "This is one small glass. Its step scatters from glass to glass by 0.6 to 1.2 V, depending on the layer, so only the mean of many is a prediction. A state's shares are as the DFT code divides it among the atoms, and another division would give other shares.", "zero_of_the_shifts": "The blank only adds HfO₂ to HfO₂, which should shift nothing, yet its vacuum step lies 0.26 ± 0.05 V from that of the stack with no layer, for an unknown cause. So the zero of these shifts is unsure by about that much, and those from the blank were mostly more negative than the measured ones.", "threshold_shift_of_all_cells_V": {"mean": 0.095, "standard_error": 0.079, "cells": 124, "mean_from_the_stack_with_no_layer": 0.355}, "r2SCAN": {"vacuum_step_hafnia_less_silica_eV": -1.461, "slab_gap_eV": 3.728, "highest_filled_state_shares": {"Si": 0.0, "O": 0.94, "Hf": 0.06, "Be": 0.0, "Ge": 0.0}, "lowest_empty_state_shares": {"Si": 0.0, "O": 0.53, "Hf": 0.47, "Be": 0.01, "Ge": 0.0}, "threshold_shift_V": 0.301, "largest_force_left_eV_per_angstrom": 0.104, "dopants": {"Be": {"effective_coordination_number": 3.24, "oxygen_bond_angstrom": 1.577, "share_of_its_oxygens_on_Si": 0.31, "share_of_its_oxygens_on_Hf": 0.62}, "Ge": {"effective_coordination_number": 3.95, "oxygen_bond_angstrom": 1.754, "share_of_its_oxygens_on_Si": 0.12, "share_of_its_oxygens_on_Hf": 0.75}}, "Si_O_Si_bridges": 42, "oxygens_on_one_Si": 12, "O_O_bonds": 0}, "structure_from_the_learned_potentials": {"cell_angstrom": [10.5, 10.5, 28.0], "elements": "Si Si O O Si O Si O Si Si O O O O O O Si O O Si O O Si O O O O O Si O O O O Si O O Si Si O O Si O Si Si O O Si Si O O O O O O Si O O O O O O O Si O O Si O Si Si O O Si O O O O O O Hf O Hf O O O Hf O O O O O O O Hf O O Hf O O O Hf O Hf Hf Hf Hf O Hf O Hf Hf O Hf O O O O O Hf O O Hf Hf O O Hf Hf O O O O O O O O O Hf Hf O O O Hf O Hf Hf Be O O O Be O Be O Ge O Ge O Be O Be O Be O", "tags": "010100001110000111011110010011111110011000011100010101100011100111101110222111122111211111221222111121221221211221212112212121111211122211211112111111111111111111", "positions_angstrom": [[4.026, 0.804, 6.015], [0.978, 8.369, 14.816], [7.85, 9.579, 5.168], [8.246, 6.618, 9.662], [6.425, 9.243, 5.926], [7.815, 1.216, 8.382], [9.622, 6.257, 5.844], [5.628, 2.714, 8.662], [4.841, 8.021, 10.592], [2.657, 1.854, 10.995], [2.277, 5.993, 11.816], [0.784, 2.546, 5.324], [5.471, 4.987, 5.375], [0.204, 5.222, 5.143], [9.85, 6.064, 7.462], [6.014, 7.778, 9.502], [6.77, 1.88, 9.426], [1.764, 9.817, 9.278], [6.724, 6.075, 7.436], [6.77, 6.429, 9.023], [10.499, 4.407, 9.713], [3.604, 4.465, 9.974], [0.358, 3.698, 11.151], [9.876, 7.841, 5.497], [8.093, 5.905, 5.334], [4.295, 9.556, 10.704], [2.8, 4.302, 5.263], [1.184, 4.244, 7.336], [8.741, 6.88, 11.207], [6.133, 0.6, 10.134], [1.634, 6.136, 9.086], [2.403, 1.802, 9.38], [0.052, 4.455, 12.568], [4.845, 4.16, 8.938], [5.993, 5.115, 9.574], [3.598, 0.368, 7.548], [8.024, 10.09, 8.292], [2.771, 5.864, 10.237], [5.28, 7.586, 12.08], [4.524, 2.376, 5.858], [1.084, 0.961, 5.627], [5.212, 10.276, 5.542], [9.383, 9.387, 5.738], [8.729, 9.672, 11.224], [9.999, 2.317, 11.104], [4.205, 1.675, 11.444], [1.238, 4.073, 5.724], [2.177, 0.593, 8.337], [4.113, 4.438, 7.516], [8.351, 2.908, 13.094], [6.049, 7.687, 5.528], [3.676, 7.14, 9.962], [2.629, 0.649, 5.146], [8.219, 9.48, 9.724], [8.528, 2.095, 11.705], [6.734, 9.429, 7.528], [9.28, 9.691, 7.344], [1.032, 0.646, 7.214], [7.477, 2.723, 10.622], [1.889, 3.181, 11.443], [1.93, 8.578, 11.798], [10.432, 10.447, 5.045], [4.257, 4.004, 5.958], [8.283, 0.526, 11.957], [10.309, 6.988, 11.294], [1.36, 9.736, 10.829], [10.304, 9.794, 11.068], [0.467, 5.274, 8.356], [5.124, 0.308, 11.34], [8.184, 8.314, 11.941], [2.023, 0.49, 11.683], [6.55, 6.152, 5.841], [5.361, 9.716, 22.143], [7.827, 8.297, 20.8], [2.812, 9.84, 22.256], [5.368, 0.56, 16.013], [3.737, 1.668, 17.821], [0.115, 4.693, 20.12], [10.252, 3.582, 14.309], [10.334, 9.868, 22.299], [9.663, 1.293, 21.946], [9.965, 8.308, 15.379], [0.05, 1.115, 20.201], [8.905, 5.449, 17.642], [9.43, 4.631, 21.813], [9.123, 10.284, 17.343], [9.363, 2.89, 17.888], [3.8, 9.24, 13.787], [1.353, 2.888, 18.485], [6.68, 6.509, 18.659], [2.923, 6.497, 22.184], [7.851, 4.445, 20.629], [5.624, 1.378, 17.936], [0.426, 2.956, 22.093], [8.296, 6.323, 22.274], [6.583, 9.901, 20.573], [6.186, 3.322, 18.286], [1.27, 9.849, 18.602], [5.207, 4.989, 20.159], [5.813, 8.587, 13.705], [5.391, 1.241, 20.337], [5.635, 8.276, 17.79], [4.066, 8.179, 21.694], [1.756, 2.952, 20.567], [10.427, 1.033, 18.066], [2.579, 8.206, 20.28], [1.468, 9.903, 20.65], [4.054, 6.918, 18.005], [4.118, 0.993, 21.947], [2.473, 2.601, 16.655], [0.14, 8.116, 20.325], [9.488, 7.972, 21.851], [0.236, 6.383, 22.155], [5.274, 8.299, 20.009], [2.656, 4.744, 20.339], [1.303, 6.395, 18.419], [5.644, 1.683, 22.955], [4.85, 5.054, 18.135], [2.888, 1.288, 15.099], [8.514, 2.903, 22.655], [6.792, 6.271, 20.756], [0.228, 4.639, 17.97], [7.902, 0.813, 21.225], [0.932, 1.113, 16.445], [4.186, 4.88, 21.848], [7.368, 4.681, 13.487], [1.342, 9.821, 14.137], [3.892, 9.438, 17.692], [6.48, 6.543, 14.197], [3.342, 2.957, 22.017], [7.534, 9.88, 14.958], [7.7, 7.948, 17.005], [0.369, 1.85, 14.075], [5.414, 6.709, 22.13], [2.596, 1.088, 20.425], [1.549, 6.407, 20.586], [7.748, 3.692, 17.0], [6.471, 10.08, 18.512], [5.874, 4.236, 22.635], [5.97, 5.204, 16.43], [3.716, 9.987, 15.676], [8.479, 4.342, 15.158], [2.34, 8.169, 18.032], [6.703, 2.75, 21.715], [2.477, 9.537, 12.981], [5.558, 4.076, 13.94], [3.559, 6.037, 14.505], [0.803, 4.062, 16.048], [7.93, 6.616, 17.73], [8.027, 5.7, 12.015], [1.286, 0.876, 14.821], [3.458, 4.272, 17.061], [5.141, 5.529, 14.856], [5.246, 8.445, 15.734], [8.627, 9.154, 16.129], [7.285, 1.861, 16.421], [1.098, 7.191, 12.056], [2.051, 8.393, 16.064], [2.573, 6.25, 13.389], [5.858, 10.346, 12.689], [6.83, 0.667, 15.554], [1.277, 7.148, 13.778]]}, "structure_after_r2SCAN": {"cell_angstrom": [10.5, 10.5, 28.0], "elements": "Si Si O O Si O Si O Si Si O O O O O O Si O O Si O O Si O O O O O Si O O O O Si O O Si Si O O Si O Si Si O O Si Si O O O O O O Si O O O O O O O Si O O Si O Si Si O O Si O O O O O O Hf O Hf O O O Hf O O O O O O O Hf O O Hf O O O Hf O Hf Hf Hf Hf O Hf O Hf Hf O Hf O O O O O Hf O O Hf Hf O O Hf Hf O O O O O O O O O Hf Hf O O O Hf O Hf Hf Be O O O Be O Be O Ge O Ge O Be O Be O Be O", "tags": "010100001110000111011110010011111110011000011100010101100011100111101110222111122111211111221222111121221221211221212112212121111211122211211112111111111111111111", "positions_angstrom": [[4.026, 0.804, 6.015], [0.525, 8.11, 14.662], [7.85, 9.579, 5.168], [8.153, 6.53, 9.685], [6.425, 9.243, 5.926], [7.815, 1.216, 8.382], [9.622, 6.257, 5.844], [5.628, 2.714, 8.662], [4.779, 7.99, 10.527], [2.596, 1.771, 11.042], [2.145, 5.895, 11.715], [0.784, 2.546, 5.324], [5.471, 4.987, 5.375], [0.204, 5.222, 5.143], [9.85, 6.064, 7.462], [5.958, 7.774, 9.448], [6.733, 1.844, 9.417], [1.768, 9.775, 9.22], [6.724, 6.075, 7.436], [6.701, 6.408, 9.014], [10.548, 4.376, 9.718], [3.536, 4.401, 9.952], [0.338, 3.644, 11.156], [9.876, 7.841, 5.497], [8.093, 5.905, 5.334], [4.241, 9.521, 10.642], [2.8, 4.302, 5.263], [1.184, 4.244, 7.336], [8.678, 6.827, 11.2], [6.088, 0.603, 10.187], [1.622, 6.163, 9.026], [2.364, 1.764, 9.422], [-0.012, 4.366, 12.583], [4.803, 4.128, 8.941], [5.91, 5.114, 9.588], [3.598, 0.368, 7.548], [8.024, 10.09, 8.292], [2.727, 5.815, 10.178], [5.186, 7.506, 12.004], [4.524, 2.376, 5.858], [1.084, 0.961, 5.627], [5.212, 10.276, 5.542], [9.383, 9.387, 5.738], [8.68, 9.623, 11.19], [9.955, 2.274, 11.063], [4.134, 1.607, 11.488], [1.238, 4.073, 5.724], [2.177, 0.593, 8.337], [4.113, 4.438, 7.516], [8.194, 2.858, 12.996], [6.049, 7.687, 5.528], [3.632, 7.086, 9.915], [2.629, 0.649, 5.146], [8.121, 9.435, 9.711], [8.478, 2.038, 11.634], [6.734, 9.429, 7.528], [9.28, 9.691, 7.344], [1.032, 0.646, 7.214], [7.455, 2.718, 10.569], [1.843, 3.093, 11.506], [1.794, 8.477, 11.696], [10.432, 10.447, 5.045], [4.257, 4.004, 5.958], [8.212, 0.477, 11.922], [10.241, 6.905, 11.117], [1.291, 9.672, 10.739], [10.238, 9.812, 10.941], [0.467, 5.274, 8.356], [5.048, 0.244, 11.359], [8.197, 8.268, 11.924], [1.947, 0.38, 11.679], [6.55, 6.152, 5.841], [4.708, 9.274, 22.037], [7.174, 7.855, 20.694], [2.158, 9.398, 22.15], [4.89, 0.159, 15.927], [3.195, 1.212, 17.679], [-0.522, 4.245, 20.023], [9.907, 3.405, 14.21], [9.681, 9.425, 22.193], [9.01, 0.851, 21.84], [9.486, 7.983, 15.165], [-0.605, 0.688, 20.088], [8.334, 5.039, 17.596], [8.776, 4.188, 21.707], [8.576, 9.877, 17.222], [8.816, 2.468, 17.734], [3.464, 9.075, 13.742], [0.785, 2.444, 18.383], [6.093, 6.092, 18.549], [2.269, 6.055, 22.078], [7.198, 4.003, 20.523], [5.078, 0.98, 17.83], [-0.227, 2.514, 21.987], [7.642, 5.88, 22.168], [5.929, 9.459, 20.467], [5.67, 2.906, 18.13], [0.666, 9.409, 18.497], [4.565, 4.537, 20.037], [5.438, 8.418, 13.731], [4.737, 0.799, 20.231], [5.069, 7.865, 17.693], [3.413, 7.737, 21.588], [1.102, 2.51, 20.461], [9.89, 0.618, 17.928], [1.925, 7.764, 20.174], [0.814, 9.461, 20.544], [3.491, 6.484, 17.87], [3.464, 0.551, 21.841], [1.917, 2.231, 16.565], [-0.525, 7.666, 20.216], [8.835, 7.53, 21.745], [-0.418, 5.94, 22.049], [4.626, 7.859, 19.91], [2.003, 4.302, 20.234], [0.71, 5.982, 18.325], [4.99, 1.241, 22.849], [4.342, 4.641, 17.99], [2.425, 0.977, 15.024], [7.86, 2.46, 22.549], [6.139, 5.829, 20.651], [-0.367, 4.226, 17.898], [7.248, 0.37, 21.119], [0.402, 0.694, 16.302], [3.532, 4.438, 21.742], [7.085, 4.59, 13.378], [0.93, 9.569, 14.016], [3.328, 9.028, 17.652], [6.083, 6.34, 14.163], [2.689, 2.515, 21.912], [7.038, 9.464, 14.883], [7.2, 7.524, 16.91], [0.051, 1.685, 13.97], [4.761, 6.267, 22.025], [1.943, 0.646, 20.32], [0.896, 5.965, 20.48], [7.228, 3.299, 16.803], [5.9, 9.669, 18.417], [5.221, 3.794, 22.529], [5.48, 4.788, 16.276], [3.181, 9.669, 15.667], [8.075, 4.131, 15.082], [1.786, 7.735, 17.929], [6.05, 2.308, 21.609], [2.187, 9.42, 12.927], [5.26, 3.897, 13.638], [3.14, 5.681, 14.437], [0.335, 3.742, 16.027], [7.36, 6.193, 17.641], [8.004, 5.699, 12.119], [0.833, 0.594, 14.701], [2.962, 3.845, 16.945], [4.756, 5.228, 14.683], [4.702, 8.076, 15.704], [8.138, 8.711, 16.032], [6.808, 1.515, 16.164], [0.983, 7.098, 11.912], [1.518, 8.08, 15.966], [2.209, 5.979, 13.301], [5.656, 10.226, 12.748], [6.335, 0.292, 15.403], [0.954, 6.95, 13.614]]}, "run_times": ["melt and quench of 2 cells with the learned potential PET-MAD, 64 runs (162 atoms): 2,275 to 5,627 s each on 4 vCPUs (AMD EPYC, Intel Xeon).", "r²SCAN relaxation, 128 runs (162 atoms): 109 to 960 s each on 16 vCPUs (AMD EPYC, Intel Xeon).", "HSE06 single point, 4 runs (162 atoms): 334 to 816 s each on 16 vCPUs (AMD EPYC, Intel Xeon)."]}